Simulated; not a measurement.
{"material": "amorphous Tm₀.₆Al₀.₄O₀.₉₁N₀.₃₉ on InGaAs₂", "family": "amorphous insulators on silicon, germanium and other cubic channels", "design": {"channel": "InGaAs2", "host": "Tm", "guest": "Al", "share": 0.4, "nitrogen": 0.3}, "what": "one periodic stack of amorphous Tm₀.₆Al₀.₄O₀.₉₁N₀.₃₉ and InGaAs₂(001), with two interfaces", "formula": "Al27Ga24In24Tm40As40N29O69", "method": "A stack is periodic, with two abrupt interfaces on InGaAs₂(001), and has no native oxide, interlayer, hydrogen or fixed charge. Both of the channel's faces end in Ga and In. The insulator has just enough extra anions to take the electrons of the faces' cut bonds. The channel is an unstrained, ordered cell of eight atoms, and not a random alloy. The insulator was melted and quenched between the faces by the learned potential PET-MAD, with every mass set to 25 u, under restraints that keep the channel whole, its back bonds free of anions, the anions apart and the film unpolarised. Then r²SCAN relaxed it for up to about eight steps at one k-point, with the channel's inner planes held, and lined up the two sides by the potentials at their atoms. The insulator's edges are medians over 6 cells of the glass alone, which PET-MAD quenched and r²SCAN relaxed. They are from PBE0 with 1/ε∞ of exact exchange, in one snapshot of PET-MAD's zero-point and 300 K vibrations. The channel's edges are HSE06's at r²SCAN's lattice, with the valence edge raised as spin–orbit coupling raises r²SCAN's. The code is our DFT code, but for the channel's lattice and spin–orbit shift and the glass's ε∞, which are VASP's.", "check_against_measurements": {"summary": "This method failed its check, against internal photoemission from one group on 12 channels and photoemission from seven groups on silicon. Between channels, a change in the insulator's conduction edge over the channel's valence edge was 0.68 eV off (root mean square), where 0.5 was allowed and predicting no change gives 0.70. A change of insulator was 0.69 eV off for electrons, against 0.64, and 0.87 for holes, against 0.92. Without silica, both were about twice as far off as predicting no change. Against internal photoemission, the conduction edges of insulators other than silica lay 0.5 eV too low on silicon, on average, and 0.5 eV too high on germanium. Barriers for holes were 0.7 eV too high on average, and Al₂O₃'s and HfO₂'s on silicon 0.9 to 2.3 eV too high. Nine of the alloy channels weren't compared, SiGe among them. The channel's gap, which the barrier for electrons subtracts, is unchecked, as are the density, the permittivity and the bonds.", "properties": {}}, "known_limit": "Where our DFT code holds a lanthanide's 4f shell in the core, it uses pslibrary's PAW files with an added f projector. That projector was set by agreement with VASP, so a repeat in VASP isn't wholly independent.", "caveats": ["The potential feels no long-range field, and it sets where the ions near the interface end up, and so the interface's dipole. Melting eight pairs again in r²SCAN moved their mean barriers by up to 0.7 eV, and the standard errors leave that out.", "A stack has a gap if r²SCAN gives it over 0.3 eV at its one k-point. The others are averaged in, and the mean is unsound if they are the majority.", "The learned potential treated Tm as Lu. DFT has Tm with its 4f shell in the core, so the edges leave out any 4f levels.", "By our own rule, a cell is partly crystallised if its cations' strongest Bragg peak is over half a perfect crystal's. Glassy ones have 0.15 to 0.4 of it, and some lie between.", "The hybrid's gaps of these glasses can miss those of real films by about 2 eV either way. Silica's is 9.9 eV against a measured 8.9 (Afanas'ev and Stesmans, 2000)."], "this_stack": {"electron_barrier_ev": 1.912, "hole_barrier_ev": 1.747, "r2scan_gap_at_one_k_point_ev": 1.178}, "mean_of_all_stacks": {"electron_barrier_ev": 2.211, "hole_barrier_ev": 1.447, "percent_with_a_gap": 80.0}, "partly_crystallised": false, "strongest_bragg_peak_of_the_cations": 0.146, "mean_atom_of_the_channel_faces": {"bonds_to_insulator_anions": 2.25, "bonds_to_insulator_cations": 0.312, "bonds_along_the_face": 0.0, "share_with_under_four_bonds": 0.0}, "largest_force_left_ev_angstrom": 0.064, "quench_ps": 13.8, "structure_from_learned_potential": {"lattice_angstrom": [[11.782, 0.0, 0.0], [0.0, 11.782, 0.0], [0.0, 0.0, 33.026]], "sites_fractional": [["Ga", 0.0303, 0.0254, 0.432], ["In", 0.2853, 0.2633, 0.4547], ["Ga", 0.0796, 0.5174, 0.478], ["In", 0.2212, 0.7315, 0.4352], ["Ga", 0.5132, 0.0048, 0.4435], ["In", 0.7318, 0.2246, 0.4375], ["Ga", 0.511, 0.4702, 0.4386], ["In", 0.6809, 0.6957, 0.4415], ["As", 0.1227, 0.3828, 0.4157], ["As", 0.3857, 0.1258, 0.4034], ["As", 0.1175, 0.8773, 0.3921], ["As", 0.381, 0.6137, 0.4003], ["As", 0.627, 0.3677, 0.3925], ["As", 0.8903, 0.1321, 0.3941], ["As", 0.608, 0.8682, 0.4009], ["As", 0.8818, 0.627, 0.4083], ["Ga", 0.0083, 0.2634, 0.3577], ["In", 0.2574, 0.0069, 0.3546], ["Ga", 0.9869, 0.7439, 0.3566], ["In", 0.2394, 0.4915, 0.3582], ["Ga", 0.4976, 0.2451, 0.3549], ["In", 0.75, 0.9965, 0.3558], ["Ga", 0.4917, 0.7451, 0.3558], ["In", 0.7625, 0.5121, 0.3558], ["As", 0.1151, 0.125, 0.3121], ["As", 0.385, 0.375, 0.3121], ["As", 0.1151, 0.625, 0.3121], ["As", 0.385, 0.875, 0.3121], ["As", 0.6151, 0.125, 0.3121], ["As", 0.885, 0.375, 0.3121], ["As", 0.6151, 0.625, 0.3121], ["As", 0.885, 0.875, 0.3121], ["Ga", 0.0, 0.0, 0.2676], ["In", 0.25, 0.25, 0.2676], ["Ga", 0.0, 0.5, 0.2676], ["In", 0.25, 0.75, 0.2676], ["Ga", 0.5, 0.0, 0.2676], ["In", 0.75, 0.25, 0.2676], ["Ga", 0.5, 0.5, 0.2676], ["In", 0.75, 0.75, 0.2676], ["As", 0.1151, 0.375, 0.223], ["As", 0.385, 0.125, 0.223], ["As", 0.1151, 0.875, 0.223], ["As", 0.385, 0.625, 0.223], ["As", 0.6151, 0.375, 0.223], ["As", 0.885, 0.125, 0.223], ["As", 0.6151, 0.875, 0.223], ["As", 0.885, 0.625, 0.223], ["Ga", 0.0, 0.25, 0.1784], ["In", 0.25, 0.0, 0.1784], ["Ga", 0.0, 0.75, 0.1784], ["In", 0.25, 0.5, 0.1784], ["Ga", 0.5, 0.25, 0.1784], ["In", 0.75, 0.0, 0.1784], ["Ga", 0.5, 0.75, 0.1784], ["In", 0.75, 0.5, 0.1784], ["As", 0.1151, 0.125, 0.1338], ["As", 0.385, 0.375, 0.1338], ["As", 0.1151, 0.625, 0.1338], ["As", 0.385, 0.875, 0.1338], ["As", 0.6151, 0.125, 0.1338], ["As", 0.885, 0.375, 0.1338], ["As", 0.6151, 0.625, 0.1338], ["As", 0.885, 0.875, 0.1338], ["Ga", 0.9846, 0.0073, 0.0886], ["In", 0.2382, 0.2639, 0.0912], ["Ga", 0.9943, 0.5065, 0.0904], ["In", 0.2432, 0.7576, 0.0891], ["Ga", 0.4884, 0.0122, 0.0905], ["In", 0.7379, 0.2631, 0.0868], ["Ga", 0.5015, 0.508, 0.0868], ["In", 0.7452, 0.757, 0.0878], ["As", 0.1139, 0.3952, 0.0464], ["As", 0.3737, 0.146, 0.0474], ["As", 0.0968, 0.8773, 0.046], ["As", 0.3818, 0.6371, 0.044], ["As", 0.6186, 0.3986, 0.0366], ["As", 0.8717, 0.1392, 0.0395], ["As", 0.613, 0.8995, 0.0459], ["As", 0.8813, 0.6262, 0.0422], ["Ga", 0.0019, 0.2739, 0.0013], ["In", 0.2103, 0.0369, 0.0122], ["Ga", 0.0236, 0.722, 0.9997], ["In", 0.2478, 0.5156, 0.9975], ["Ga", 0.4594, 0.2979, 0.0013], ["In", 0.6898, 0.0636, 0.9982], ["Ga", 0.4706, 0.7974, 0.0085], ["In", 0.8046, 0.4821, 0.9875], ["N", 0.0199, 0.1851, 0.5332], ["Tm", 0.7012, 0.083, 0.6904], ["O", 0.6312, 0.1651, 0.7482], ["N", 0.1099, 0.3376, 0.7067], ["O", 0.5612, 0.1059, 0.6404], ["O", 0.2206, 0.7789, 0.6368], ["O", 0.6919, 0.9207, 0.7116], ["Tm", 0.9203, 0.7853, 0.4827], ["N", 0.7868, 0.8327, 0.8888], ["O", 0.7537, 0.7334, 0.503], ["O", 0.6718, 0.3896, 0.5163], ["Al", 0.89, 0.2975, 0.9129], ["Al", 0.3962, 0.4153, 0.7997], ["Tm", 0.7675, 0.8888, 0.8239], ["Tm", 0.7, 0.1644, 0.595], ["Al", 0.8457, 0.4247, 0.7838], ["Tm", 0.0281, 0.2059, 0.7446], ["Al", 0.3674, 0.1171, 0.8786], ["Tm", 0.6058, 0.3255, 0.8597], ["Al", 0.1438, 0.1141, 0.5128], ["N", 0.3372, 0.6017, 0.5858], ["O", 0.3316, 0.1703, 0.7541], ["Al", 0.5299, 0.3377, 0.5179], ["Tm", 0.8602, 0.9805, 0.9205], ["N", 0.0815, 0.6871, 0.473], ["N", 0.8928, 0.7172, 0.6137], ["Tm", 0.8341, 0.8184, 0.7309], ["Al", 0.7694, 0.1655, 0.775], ["N", 0.2203, 0.5236, 0.5101], ["Al", 0.8718, 0.7251, 0.9149], ["Al", 0.0624, 0.8642, 0.5609], ["O", 0.1038, 0.1652, 0.9815], ["O", 0.5054, 0.4871, 0.7711], ["O", 0.8105, 0.5931, 0.9316], ["N", 0.1221, 0.6384, 0.9644], ["O", 0.592, 0.9122, 0.8408], ["O", 0.2024, 0.4715, 0.8836], ["Al", 0.2527, 0.1893, 0.6288], ["O", 0.4934, 0.4395, 0.8896], ["O", 0.9469, 0.8131, 0.9524], ["Tm", 0.2934, 0.32, 0.7194], ["N", 0.4742, 0.3818, 0.6981], ["N", 0.239, 0.203, 0.8852], ["O", 0.9574, 0.8812, 0.6914], ["O", 0.9286, 0.1536, 0.9124], ["O", 0.277, 0.1968, 0.5182], ["O", 0.8576, 0.2486, 0.5847], ["O", 0.3937, 0.0412, 0.8354], ["Tm", 0.5251, 0.8487, 0.7174], ["O", 0.4406, 0.4331, 0.5436], ["O", 0.4313, 0.7088, 0.675], ["N", 0.7125, 0.0176, 0.5499], ["Tm", 0.6891, 0.5714, 0.5265], ["O", 0.5531, 0.1834, 0.9761], ["Al", 0.2089, 0.6666, 0.6031], ["Tm", 0.109, 0.1123, 0.9207], ["N", 0.3206, 0.0691, 0.5962], ["O", 0.9825, 0.5639, 0.7115], ["N", 0.5252, 0.197, 0.5451], ["O", 0.2233, 0.8774, 0.8125], ["Al", 0.0134, 0.2433, 0.5841], ["O", 0.8078, 0.2124, 0.4922], ["O", 0.4203, 0.0185, 0.9192], ["O", 0.9826, 0.3627, 0.7821], ["O", 0.3085, 0.7567, 0.5048], ["N", 0.9749, 0.8137, 0.7969], ["O", 0.3779, 0.5387, 0.8317], ["Tm", 0.0317, 0.4376, 0.6595], ["O", 0.8521, 0.1567, 0.7285], ["O", 0.4934, 0.2037, 0.8917], ["Al", 0.1806, 0.6768, 0.5168], ["O", 0.6211, 0.1046, 0.4645], ["Tm", 0.6487, 0.6136, 0.7817], ["Al", 0.3153, 0.8101, 0.6747], ["N", 0.7489, 0.4843, 0.7443], ["Tm", 0.9735, 0.5752, 0.5776], ["Al", 0.4421, 0.9908, 0.6247], ["N", 0.9312, 0.3713, 0.9612], ["O", 0.6499, 0.33, 0.6233], ["O", 0.7523, 0.3052, 0.7985], ["N", 0.1628, 0.9735, 0.5406], ["O", 0.7559, 0.3445, 0.8944], ["N", 0.2401, 0.3863, 0.7998], ["Tm", 0.8808, 0.0649, 0.5161], ["Tm", 0.1144, 0.2924, 0.837], ["O", 0.924, 0.8803, 0.5406], ["O", 0.1419, 0.1011, 0.4598], ["N", 0.0406, 0.9285, 0.6131], ["Tm", 0.0666, 0.9688, 0.8236], ["Al", 0.9859, 0.6663, 0.8253], ["N", 0.4017, 0.9394, 0.6748], ["N", 0.3499, 0.3809, 0.9714], ["Tm", 0.6057, 0.3565, 0.7451], ["Al", 0.732, 0.4545, 0.6205], ["O", 0.4974, 0.9625, 0.5026], ["Tm", 0.4885, 0.6885, 0.6107], ["Tm", 0.0541, 0.5133, 0.9192], ["Tm", 0.8538, 0.3488, 0.529], ["O", 0.7315, 0.7678, 0.7802], ["O", 0.6442, 0.5245, 0.8417], ["N", 0.1083, 0.7166, 0.5628], ["Al", 0.5963, 0.0815, 0.5172], ["N", 0.6753, 0.0201, 0.9339], ["Al", 0.4173, 0.719, 0.9169], ["Tm", 0.2697, 0.4398, 0.5662], ["Tm", 0.4146, 0.599, 0.5159], ["O", 0.8124, 0.0567, 0.6394], ["O", 0.9725, 0.3834, 0.8777], ["N", 0.988, 0.6617, 0.8831], ["N", 0.1036, 0.161, 0.6203], ["Al", 0.1553, 0.0295, 0.5933], ["N", 0.5695, 0.5829, 0.4726], ["O", 0.7763, 0.6848, 0.6908], ["O", 0.3616, 0.9038, 0.9957], ["Tm", 0.6152, 0.8491, 0.5501], ["Tm", 0.4716, 0.1207, 0.7848], ["Al", 0.2268, 0.523, 0.8321], ["Tm", 0.0354, 0.7658, 0.6514], ["O", 0.5099, 0.7679, 0.9535], ["Tm", 0.1485, 0.7692, 0.7708], ["Tm", 0.1057, 0.4817, 0.7531], ["O", 0.2697, 0.5163, 0.7267], ["Al", 0.3747, 0.1838, 0.5599], ["O", 0.4429, 0.9512, 0.7611], ["O", 0.5566, 0.6712, 0.55], ["O", 0.8013, 0.492, 0.574], ["N", 0.4921, 0.7143, 0.8712], ["O", 0.4517, 0.3482, 0.4696], ["O", 0.0371, 0.9551, 0.8869], ["O", 0.111, 0.0724, 0.7118], ["N", 0.1253, 0.6123, 0.8054], ["Tm", 0.4224, 0.8671, 0.8189], ["Tm", 0.2869, 0.0262, 0.718], ["O", 0.8022, 0.0546, 0.8068], ["Tm", 0.9941, 0.0444, 0.6637], ["O", 0.2957, 0.7982, 0.9169], ["Tm", 0.8119, 0.5092, 0.8732], ["Tm", 0.1096, 0.7994, 0.9175], ["Tm", 0.4314, 0.5645, 0.7164], ["O", 0.3361, 0.2905, 0.5997], ["Tm", 0.6116, 0.8588, 0.9013], ["Al", 0.7535, 0.693, 0.6358], ["O", 0.8434, 0.4631, 0.6577], ["Al", 0.5461, 0.1092, 0.9305], ["O", 0.1894, 0.9696, 0.948], ["O", 0.5046, 0.707, 0.7566], ["O", 0.2312, 0.8306, 0.7183], ["O", 0.0717, 0.1425, 0.8054], ["Tm", 0.3444, 0.9125, 0.5381], ["Al", 0.3298, 0.9231, 0.9455], ["Al", 0.5045, 0.565, 0.8604], ["O", 0.4929, 0.2983, 0.8075], ["O", 0.6823, 0.8087, 0.6106], ["O", 0.8738, 0.5543, 0.8141], ["O", 0.6505, 0.5826, 0.6282], ["Al", 0.8323, 0.5465, 0.7032], ["O", 0.9244, 0.9568, 0.4661], ["O", 0.0501, 0.3913, 0.5934], ["Tm", 0.84, 0.9008, 0.5992], ["N", 0.4626, 0.8728, 0.5865], ["Tm", 0.4846, 0.2832, 0.6444], ["Tm", 0.338, 0.3598, 0.9084], ["O", 0.1024, 0.5853, 0.6303], ["O", 0.9526, 0.4994, 0.5126], ["O", 0.326, 0.1926, 0.6736]]}, "structure_after_r2scan": {"lattice_angstrom": [[11.782, 0.0, 0.0], [0.0, 11.782, 0.0], [0.0, 0.0, 33.026]], "sites_fractional": [["Ga", 0.0373, 0.0164, 0.433], ["In", 0.2932, 0.2456, 0.457], ["Ga", 0.0963, 0.4944, 0.4778], ["In", 0.2337, 0.7223, 0.4367], ["Ga", 0.5271, 0.9931, 0.4444], ["In", 0.7328, 0.2337, 0.4493], ["Ga", 0.5202, 0.4546, 0.4384], ["In", 0.6915, 0.6826, 0.4416], ["As", 0.1324, 0.367, 0.4154], ["As", 0.3956, 0.1155, 0.4041], ["As", 0.1242, 0.8677, 0.3929], ["As", 0.3908, 0.6072, 0.4007], ["As", 0.636, 0.3539, 0.3924], ["As", 0.8926, 0.1352, 0.4004], ["As", 0.6189, 0.858, 0.4007], ["As", 0.8898, 0.6181, 0.4063], ["Ga", 0.0068, 0.2576, 0.3589], ["In", 0.2578, 0.0057, 0.3557], ["Ga", 0.9885, 0.7429, 0.3565], ["In", 0.2415, 0.4908, 0.3592], ["Ga", 0.4977, 0.2416, 0.3554], ["In", 0.7564, 0.002, 0.3583], ["Ga", 0.4935, 0.7444, 0.356], ["In", 0.7604, 0.5086, 0.356], ["As", 0.1151, 0.125, 0.3121], ["As", 0.385, 0.375, 0.3121], ["As", 0.1151, 0.625, 0.3121], ["As", 0.385, 0.875, 0.3121], ["As", 0.6151, 0.125, 0.3121], ["As", 0.885, 0.375, 0.3121], ["As", 0.6151, 0.625, 0.3121], ["As", 0.885, 0.875, 0.3121], ["Ga", 0.0, 0.0, 0.2676], ["In", 0.25, 0.25, 0.2676], ["Ga", 0.0, 0.5, 0.2676], ["In", 0.25, 0.75, 0.2676], ["Ga", 0.5, 0.0, 0.2676], ["In", 0.75, 0.25, 0.2676], ["Ga", 0.5, 0.5, 0.2676], ["In", 0.75, 0.75, 0.2676], ["As", 0.1151, 0.375, 0.223], ["As", 0.385, 0.125, 0.223], ["As", 0.1151, 0.875, 0.223], ["As", 0.385, 0.625, 0.223], ["As", 0.6151, 0.375, 0.223], ["As", 0.885, 0.125, 0.223], ["As", 0.6151, 0.875, 0.223], ["As", 0.885, 0.625, 0.223], ["Ga", 0.0, 0.25, 0.1784], ["In", 0.25, 0.0, 0.1784], ["Ga", 0.0, 0.75, 0.1784], ["In", 0.25, 0.5, 0.1784], ["Ga", 0.5, 0.25, 0.1784], ["In", 0.75, 0.0, 0.1784], ["Ga", 0.5, 0.75, 0.1784], ["In", 0.75, 0.5, 0.1784], ["As", 0.1151, 0.125, 0.1338], ["As", 0.385, 0.375, 0.1338], ["As", 0.1151, 0.625, 0.1338], ["As", 0.385, 0.875, 0.1338], ["As", 0.6151, 0.125, 0.1338], ["As", 0.885, 0.375, 0.1338], ["As", 0.6151, 0.625, 0.1338], ["As", 0.885, 0.875, 0.1338], ["Ga", 0.9872, 0.0035, 0.0888], ["In", 0.243, 0.2585, 0.0914], ["Ga", 0.9964, 0.5036, 0.0904], ["In", 0.245, 0.7553, 0.0892], ["Ga", 0.4923, 0.0078, 0.0907], ["In", 0.7413, 0.2597, 0.0871], ["Ga", 0.5046, 0.5037, 0.0875], ["In", 0.7498, 0.7518, 0.0879], ["As", 0.1166, 0.3891, 0.0475], ["As", 0.3771, 0.1374, 0.0478], ["As", 0.0951, 0.8695, 0.0458], ["As", 0.3846, 0.631, 0.0454], ["As", 0.6225, 0.3941, 0.0372], ["As", 0.8766, 0.1331, 0.0406], ["As", 0.6177, 0.8938, 0.0466], ["As", 0.8841, 0.6197, 0.0419], ["Ga", 0.0096, 0.2634, 0.0026], ["In", 0.2151, 0.0254, 0.0132], ["Ga", 0.0276, 0.7123, 0.9991], ["In", 0.2514, 0.5084, 0.9994], ["Ga", 0.4629, 0.2893, 0.004], ["In", 0.6966, 0.0572, 0.9998], ["Ga", 0.4744, 0.7898, 0.0105], ["In", 0.8114, 0.4698, 0.9881], ["N", 0.0441, 0.16, 0.5349], ["Tm", 0.7242, 0.0451, 0.6936], ["O", 0.6639, 0.1193, 0.7555], ["N", 0.1391, 0.3059, 0.7072], ["O", 0.5881, 0.0682, 0.6427], ["O", 0.2428, 0.7389, 0.642], ["O", 0.7176, 0.8847, 0.7152], ["Tm", 0.9393, 0.7624, 0.4829], ["N", 0.7889, 0.815, 0.8906], ["O", 0.7712, 0.7082, 0.5023], ["O", 0.6867, 0.3527, 0.5059], ["Al", 0.8992, 0.2803, 0.9156], ["Al", 0.4199, 0.3868, 0.8014], ["Tm", 0.7708, 0.861, 0.8251], ["Tm", 0.7252, 0.1234, 0.5981], ["Al", 0.8749, 0.3912, 0.7845], ["Tm", 0.0561, 0.1774, 0.7454], ["Al", 0.3686, 0.1028, 0.8825], ["Tm", 0.6083, 0.3141, 0.868], ["Al", 0.1648, 0.0849, 0.5145], ["N", 0.3652, 0.5732, 0.5862], ["O", 0.3753, 0.1384, 0.7563], ["Al", 0.5442, 0.3061, 0.5169], ["Tm", 0.8662, 0.9606, 0.9235], ["N", 0.1017, 0.6636, 0.4744], ["N", 0.9169, 0.6762, 0.6158], ["Tm", 0.8582, 0.7784, 0.7353], ["Al", 0.8062, 0.1273, 0.7777], ["N", 0.2327, 0.49, 0.5118], ["Al", 0.8763, 0.7064, 0.9153], ["Al", 0.0858, 0.8299, 0.5629], ["O", 0.1106, 0.1539, 0.9826], ["O", 0.5327, 0.4441, 0.7713], ["O", 0.8166, 0.5758, 0.9327], ["N", 0.1277, 0.6279, 0.9648], ["O", 0.5988, 0.9111, 0.8417], ["O", 0.2173, 0.4611, 0.8843], ["Al", 0.2765, 0.152, 0.6312], ["O", 0.4986, 0.4341, 0.895], ["O", 0.9521, 0.7967, 0.9522], ["Tm", 0.3265, 0.2823, 0.7205], ["N", 0.5106, 0.3361, 0.6987], ["N", 0.2422, 0.1895, 0.8889], ["O", 0.9926, 0.8361, 0.6979], ["O", 0.9309, 0.1355, 0.9162], ["O", 0.2981, 0.1657, 0.5197], ["O", 0.8836, 0.2001, 0.5872], ["O", 0.3943, 0.0224, 0.8404], ["Tm", 0.5501, 0.8111, 0.7232], ["O", 0.4618, 0.4021, 0.5445], ["O", 0.4589, 0.6749, 0.6755], ["N", 0.7315, 0.9848, 0.5503], ["Tm", 0.7192, 0.5341, 0.5221], ["O", 0.5586, 0.1735, 0.9793], ["Al", 0.2369, 0.6357, 0.6045], ["Tm", 0.1115, 0.0951, 0.9219], ["N", 0.3435, 0.0332, 0.598], ["O", 0.0113, 0.5357, 0.7084], ["N", 0.5432, 0.1683, 0.5469], ["O", 0.2202, 0.8592, 0.8159], ["Al", 0.0377, 0.2022, 0.5877], ["O", 0.8338, 0.1823, 0.4959], ["O", 0.4248, 0.0031, 0.9227], ["O", 0.015, 0.3399, 0.7828], ["O", 0.3301, 0.7257, 0.5062], ["N", 0.9775, 0.7811, 0.7964], ["O", 0.4004, 0.5179, 0.83], ["Tm", 0.0564, 0.3997, 0.6589], ["O", 0.8817, 0.1178, 0.7294], ["O", 0.4913, 0.1928, 0.8972], ["Al", 0.2028, 0.6452, 0.5178], ["O", 0.6308, 0.0934, 0.4672], ["Tm", 0.6743, 0.5728, 0.7823], ["Al", 0.3433, 0.7743, 0.6777], ["N", 0.778, 0.4457, 0.7444], ["Tm", 0.9982, 0.5413, 0.5777], ["Al", 0.467, 0.9537, 0.6268], ["N", 0.9396, 0.3595, 0.9627], ["O", 0.6762, 0.2914, 0.6228], ["O", 0.7914, 0.2676, 0.7985], ["N", 0.1809, 0.9436, 0.5423], ["O", 0.7658, 0.3272, 0.8974], ["N", 0.2634, 0.3617, 0.8021], ["Tm", 0.9032, 0.035, 0.5198], ["Tm", 0.1284, 0.2752, 0.8375], ["O", 0.9468, 0.8452, 0.5425], ["O", 0.1567, 0.0817, 0.4611], ["N", 0.0634, 0.8899, 0.6159], ["Tm", 0.0475, 0.9523, 0.8229], ["Al", 0.9991, 0.6387, 0.8251], ["N", 0.4303, 0.9041, 0.6776], ["N", 0.3521, 0.3712, 0.9745], ["Tm", 0.6359, 0.3131, 0.7479], ["Al", 0.7553, 0.4172, 0.6209], ["O", 0.5149, 0.9371, 0.5025], ["Tm", 0.5187, 0.6566, 0.6122], ["Tm", 0.0661, 0.4961, 0.92], ["Tm", 0.8988, 0.3108, 0.5328], ["O", 0.7366, 0.7384, 0.7823], ["O", 0.6544, 0.5032, 0.8452], ["N", 0.1347, 0.6843, 0.5648], ["Al", 0.6144, 0.0526, 0.5192], ["N", 0.6798, 0.0096, 0.936], ["Al", 0.4233, 0.7035, 0.9183], ["Tm", 0.2931, 0.4099, 0.5679], ["Tm", 0.4409, 0.5716, 0.5184], ["O", 0.8372, 0.0137, 0.6433], ["O", 0.9848, 0.3622, 0.8801], ["N", 0.9918, 0.6411, 0.883], ["N", 0.1266, 0.1228, 0.624], ["Al", 0.177, 0.9931, 0.5959], ["N", 0.5872, 0.5632, 0.4719], ["O", 0.8018, 0.6482, 0.6926], ["O", 0.3601, 0.8909, 0.998], ["Tm", 0.6421, 0.8131, 0.5498], ["Tm", 0.504, 0.0844, 0.793], ["Al", 0.2482, 0.5016, 0.8319], ["Tm", 0.0597, 0.7179, 0.6555], ["O", 0.5106, 0.76, 0.955], ["Tm", 0.1556, 0.7515, 0.7715], ["Tm", 0.139, 0.4551, 0.7515], ["O", 0.3068, 0.4744, 0.7265], ["Al", 0.3937, 0.1515, 0.5616], ["O", 0.4595, 0.9143, 0.7674], ["O", 0.5901, 0.6309, 0.5515], ["O", 0.8196, 0.4497, 0.5731], ["N", 0.4971, 0.7027, 0.8722], ["O", 0.4602, 0.3304, 0.4694], ["O", 0.0339, 0.9383, 0.8875], ["O", 0.139, 0.0361, 0.717], ["N", 0.1431, 0.5899, 0.8056], ["Tm", 0.4113, 0.8494, 0.8255], ["Tm", 0.3192, 0.9938, 0.7218], ["O", 0.8553, 0.0151, 0.8083], ["Tm", 0.0193, 0.0013, 0.6689], ["O", 0.3016, 0.7834, 0.9166], ["Tm", 0.8255, 0.4891, 0.8743], ["Tm", 0.1147, 0.7849, 0.9157], ["Tm", 0.4684, 0.5225, 0.7137], ["O", 0.353, 0.2569, 0.6016], ["Tm", 0.6132, 0.8521, 0.9029], ["Al", 0.7767, 0.6549, 0.638], ["O", 0.8683, 0.4253, 0.6578], ["Al", 0.5475, 0.0957, 0.9347], ["O", 0.1918, 0.9514, 0.948], ["O", 0.5383, 0.6554, 0.7522], ["O", 0.2676, 0.7954, 0.7232], ["O", 0.0909, 0.1224, 0.8073], ["Tm", 0.3666, 0.8822, 0.5398], ["Al", 0.3328, 0.9053, 0.9473], ["Al", 0.516, 0.5527, 0.8621], ["O", 0.5157, 0.268, 0.8137], ["O", 0.7065, 0.7691, 0.6118], ["O", 0.8876, 0.5242, 0.8144], ["O", 0.675, 0.5439, 0.6314], ["Al", 0.8593, 0.5097, 0.703], ["O", 0.9412, 0.9352, 0.4676], ["O", 0.0589, 0.3542, 0.5922], ["Tm", 0.8666, 0.8611, 0.6018], ["N", 0.4881, 0.8386, 0.5872], ["Tm", 0.511, 0.2435, 0.6437], ["Tm", 0.3448, 0.3455, 0.9113], ["O", 0.1339, 0.5419, 0.6283], ["O", 0.9662, 0.4773, 0.5119], ["O", 0.352, 0.153, 0.6755]]}, "definitions": "The barrier for holes is the channel's valence edge less the insulator's, and that for electrons is the insulator's conduction edge less the channel's. By our own rule, the glass's valence edge passes over one filled level for every 20 anions, which in oxides usually puts it 0.2 to 0.7 eV under the highest, and with nitrogen can put it further. Its conduction edge passes over up to as many empty levels that are spread over fewer than ten atoms.", "run_times": ["r²SCAN and HSE06 on the channel's crystal in our DFT code (8 atoms): 279 s on 16 vCPUs (AMD EPYC).", "melt, quench and vibrations of the glass with PET-MAD, 6 runs (115 atoms): 2,224 to 2,923 s each on 4 vCPUs (AMD EPYC).", "r²SCAN relaxation of the glass in our DFT code, 6 runs (115 atoms): 216 to 487 s each on 16 vCPUs (AMD EPYC, Intel Xeon).", "levels of the glass in our DFT code, once with HSE06 and twice with dielectric-dependent PBE0, 6 runs (115 atoms): 228 to 716 s each on 16 vCPUs (AMD EPYC, Intel Xeon).", "melt and quench of the insulator on the channel with PET-MAD, 10 runs (253 atoms): 546 to 1,630 s each on 16 vCPUs (AMD EPYC, Intel Xeon).", "r²SCAN relaxation of the stack in our DFT code, 10 runs (253 atoms): 312 to 1,015 s each on 16 vCPUs (Intel Xeon)."]}